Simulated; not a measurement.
{"material": "amorphous Al₄₆La₃₆Hf₁₈ oxide", "nominal_atomic_percent": {"Al": 17.76, "Hf": 6.95, "La": 13.9, "O": 61.39}, "how_its_cells_were_made": "The learned potential PET-MAD-S 1.6 cooled 6 melts of about 101 atoms (starting temperature 3500 to 4000 K) at 78 to 89 K/ps, with its pressure corrected to DFT's, to 45% of their starting temperature, and then to 300 K in a few ps. VASP, in r²SCAN+rVV10 without spin, then relaxed each glass's atoms and volume at 0 K. Springs kept the hot anions from pairing. So fast a quench leaves more disorder than a real glass has, and the composition may really crystallise or unmix.", "cell": "Number 4 of 6. One cell's values scatter about the glass's.", "atoms_in_the_cell": {"Al": 18, "Hf": 7, "La": 14, "O": 62}, "structure": {"method": "A learned potential's quench, last relaxed in r²SCAN+rVV10 by our DFT code.", "cubic_cell_side_angstrom": 11.125, "positions_angstrom": {"Al": [[9.71, 2.44, 4.0], [7.43, 10.38, 6.88], [8.42, 6.06, 5.15], [6.16, 8.08, 5.68], [3.65, 10.95, 3.85], [11.08, 4.73, 5.7], [7.17, 4.14, 10.05], [6.86, 3.56, 5.94], [0.95, 4.38, 10.81], [1.37, 5.55, 8.49], [0.68, 4.29, 2.8], [10.12, 0.05, 6.11], [6.46, 5.98, 7.65], [7.75, 10.72, 10.03], [10.7, 10.67, 9.03], [6.68, 1.78, 8.15], [5.22, 1.13, 5.61], [4.84, 2.61, 3.14]], "Hf": [[7.14, 8.07, 2.39], [5.15, 1.17, 11.01], [2.41, 7.82, 3.54], [3.35, 7.39, 7.12], [10.06, 7.25, 2.21], [5.38, 8.87, 9.14], [4.37, 9.08, 1.38]], "La": [[2.06, 1.55, 1.0], [3.84, 4.85, 4.94], [9.18, 7.24, 10.0], [1.62, 8.54, 10.35], [3.1, 0.29, 8.15], [11.09, 8.26, 6.48], [3.92, 3.6, 8.43], [7.4, 11.09, 3.39], [1.6, 1.89, 5.1], [9.55, 1.74, 0.63], [0.02, 10.34, 3.08], [7.63, 4.65, 2.27], [4.19, 5.26, 1.15], [10.05, 3.07, 8.37]], "O": [[6.13, 2.75, 9.54], [3.08, 6.07, 3.12], [10.38, 5.27, 2.39], [9.01, 9.85, 6.36], [2.41, 4.86, 9.85], [7.33, 6.83, 6.32], [10.31, 3.14, 5.52], [5.16, 10.84, 9.52], [1.27, 10.68, 9.54], [9.46, 11.09, 10.18], [4.61, 2.48, 1.36], [7.16, 0.73, 0.14], [7.52, 0.25, 8.35], [6.2, 9.16, 7.1], [2.89, 5.41, 7.23], [8.28, 6.69, 3.54], [3.2, 2.88, 3.77], [3.65, 0.28, 5.56], [2.4, 8.4, 1.55], [8.31, 6.92, 1.04], [7.79, 2.77, 7.21], [7.9, 4.43, 4.85], [1.21, 4.62, 4.49], [3.89, 10.98, 0.86], [0.51, 10.44, 5.61], [0.37, 7.98, 3.49], [2.11, 7.86, 5.58], [5.39, 7.25, 1.9], [9.03, 9.18, 2.55], [0.36, 4.63, 7.39], [5.73, 4.59, 6.85], [5.15, 1.62, 7.33], [6.79, 0.3, 5.63], [10.08, 6.18, 5.68], [5.11, 0.8, 3.51], [0.16, 0.32, 1.18], [6.3, 9.76, 1.73], [6.33, 4.76, 0.31], [0.32, 2.75, 10.53], [6.76, 8.84, 4.26], [10.84, 7.79, 0.49], [5.65, 2.75, 4.94], [5.4, 4.37, 2.98], [4.21, 8.27, 10.67], [9.65, 0.74, 4.52], [3.87, 9.26, 3.48], [7.33, 9.0, 9.87], [0.03, 2.62, 2.96], [4.68, 7.15, 5.56], [10.46, 8.91, 8.74], [2.46, 2.4, 7.12], [3.52, 9.09, 8.16], [11.09, 5.49, 9.81], [10.5, 0.76, 7.68], [8.72, 3.42, 10.35], [3.48, 1.85, 10.01], [8.39, 2.38, 2.8], [1.66, 4.27, 1.31], [1.51, 7.3, 8.24], [2.11, 0.34, 3.22], [5.16, 6.94, 8.31], [7.56, 5.47, 8.92]]}}, "density": {"method": "The volume that VASP's r²SCAN+rVV10 gave after the learned potential's quench.", "known_error": "It was 4% from the measured density (root mean square) in 45 oxide glasses and dense films.", "g_per_cm3": 5.63}, "thermal_conductivity": {"method": "Calculated by the harmonic theory of Allen and Feldman, in r²SCAN+rVV10 without spin, by our plane-wave PAW DFT code. That relaxed the cell's atoms again at its volume, to 0.003 eV/Å, and found its force constants by perturbation theory, at 500 eV and Γ. They were interpolated to 4×4×4 wavevectors, with the long-ranged forces of the Born charges. A mode's diffusivity sums its couplings to the others by the heat flux, and we gave that sum's delta function a Gaussian's standard deviation of 1.1 meV, which is four spacings of the lower half of the modes. The modes have Bose–Einstein statistics, and the structure is frozen at every temperature. Anharmonicity, the long free paths of sound waves, any electrons' heat and a film's interfaces are left out.", "known_error": "It usually reads low, and it failed its check on films. For about 55 bulk oxide glasses at room temperature, it gave a median 0.8 of the measured value, and 0.65 to 1.1 for eight in ten. About a quarter of those were measured as diffusivities, which we multiplied by our own heat capacities. For 19 oxide and nitride films the median was 0.8 too, but that range was 0.5 to 1.6, and it predicted the changes between one laboratory's films no better than assuming none. In–Zn and In–Ga–Zn oxides read 0.45 to 0.75, and no oxide of Hf or Zr could be checked. Other temperatures are nearly unchecked, and the cold values can be much lower still, as Si₃N₄'s was at 100 K.", "at_300_k_w_per_m_k": 0.76, "along_x_y_and_z_at_300_k_w_per_m_k": [0.689, 0.75, 0.84], "by_temperature_w_per_m_k": {"100 K": 0.361, "150 K": 0.511, "200 K": 0.622, "250 K": 0.702, "300 K": 0.76, "400 K": 0.833, "500 K": 0.874, "600 K": 0.899}}, "dielectric_response": {"method": "Perturbation theory in r²SCAN+rVV10 by our DFT code, on a shifted 2×2×2 mesh, with the ions' part from the harmonic modes at Γ. One soft mode can dominate that part in a cell.", "known_error": "These weren't themselves checked against measurements. In 356 oxide cells both constants were a median 2% above those of a method in VASP, whose static constant erred by about 25% against measured oxides. That one was 1.6 to 1.8 times too high for five of nine films with much La or Zr, and only 0.4 to 0.6 of the four highest measured constants, those of Nb₂O₅, SrTa₂O₆, LaLuO₃ and a bismuth borate.", "electronic_dielectric_constant": 3.61, "static_dielectric_constant": 15.9, "mean_born_charges_e": {"Al": 2.72, "Hf": 4.67, "La": 4.07, "O": -2.24}}, "run_times": ["r²SCAN+rVV10 relaxation, perturbation theory with a field and Allen–Feldman sums in our DFT code (101 atoms): 661 s on 16 vCPUs (AMD EPYC)."]}